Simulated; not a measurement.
{"formula": "K2MnSnTe4", "space_group": "I-42m", "property": "Mössbauer parameters", "of": {"nucleus": "119Sn"}, "method": {"name": "r²SCAN+rVV10", "program": "dft", "known_error": "In our tests its isomer shifts missed 27 measured ones by 0.12 mm/s on average, and its splittings were typically a quarter off, and too large for tin(II)."}, "notes": ["The parameters are for atoms at rest. Velocities are for the γ ray of 23.87 keV. The splitting has the sign of eQVzz, for the excited level's tabulated quadrupole moment Q of −132 mb (Stone, IAEA, INDC(NDS)-0833, 2021).", "The hyperfine field rests on the calculated magnetic order, leaves out its orbital and dipolar parts, and isn't given as a value. At Sb in Pd₂MnSb it was 15% too large (Phys. Rev. C 13, OSTI 7362589).", "The isomer shift is against CaSnO₃ or SnO₂, from the density at the nucleus by a straight line that is fitted to the measured shifts of 27 sites. How well it ranks similar crystals hasn't been tested.", "Spin–orbit coupling is left out, which can move the gradients at and beside Sn and Te. In our tests it moved some heavy elements' by next to nothing, and Bi's in Bi₂Se₃ by over half.", "The gradients are those of the magnetic state, whose order, uneven filling of the orbitals or slight distortion can give a site a gradient or an asymmetry that the structure's symmetry forbids.", "The remaining notes are on the crystal's structure and ground state.", "Without a U, the gap in r²SCAN+rVV10 of a compound with moments on an open d shell can be several times too narrow.", "With spin–orbit coupling a gap in r²SCAN+rVV10 is usually too narrow, so it needn't be nearer the real one than the gap without.", "r²SCAN+rVV10 can choose the wrong magnetic order, or give one to a crystal that really has none."], "structure": {"cell": {"a": 8.593, "c": 7.195}, "sites": [["K", "4c", 0, 0.5, 0], ["Mn", "2a", 0, 0, 0], ["Sn", "2b", 0, 0, 0.5], ["Te", "8i", 0.1743, 0.1743, 0.2512]], "relaxed_in": "r²SCAN+rVV10", "starting_structure": "a calculated one, made by putting other elements into a structure from the Materials Project or the Crystallography Open Database and relaxing it with the learned potential PET-OMat"}, "values": {"sites": {"Sn": {"isomer_shift_mm_per_s": 1.84, "quadrupole_splitting_mm_per_s": 0.1, "Vzz_1e21_V_per_m2": -1.15, "asymmetry": 0, "Vzz_axis": "along c", "contact_hyperfine_field_T": null}}}, "ground_state": {"method": "r²SCAN+rVV10", "program": "dft", "energy_above_hull_meV_per_atom": 0, "magnetic_order": "antiferromagnetic"}, "notes_on_the_results": {"notes": ["At Sn the calculation gives a contact hyperfine field of zero.", "By Löwdin's projections, Sn's valence shell holds 1.38 s and 2.30 p electrons, of which the p orbital along the axis of Vzz holds 0.77 electrons, and the two across it 0.77 each on average. These counts move charge from anions to cations, so they compare only between sites with like neighbours, and to about 0.03 electron. In our tests an imbalance of under 0.2 electron followed the gradient poorly. In a few test crystals an s electron was worth about +3.6 mm/s of shift, and a p electron −0.4."]}, "run_times": {"this_property": ["r²SCAN+rVV10 single point with electric field gradients (16 atoms, 108 k-points, spin-polarised): 71 s on 16 vCPUs (Intel Xeon).", "r²SCAN+rVV10 single point (16 atoms, 108 k-points, spin-polarised): 2.0 min on 16 vCPUs (Intel Xeon).", "Together these used 50 vCPU-minutes."]}}